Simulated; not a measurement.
{"formula": "Tb5Mg24", "space_group": "I-43m", "property": "electric field gradients and quadrupole couplings", "method": {"name": "r²SCAN", "program": "our DFT code", "known_error": "In our tests on 74 crystals, 83 quadrupole couplings of various elements lay typically 10% from the measured ones, and within 25% four times in five, though small ones can be far off."}, "notes": ["The gradients are for atoms at rest. Vzz is the tensor's principal value of largest size. A coupling is the size of eQVzz/h, for the isotope's tabulated quadrupole moment Q (Stone, IAEA, INDC(NDS)-0833, 2021). A site's number counts its element's sites in the structure's order.", "In our tests on five metals of lanthanides with 4f in the core, each relaxed in both codes, our DFT code's and VASP's gradients at atoms other than the lanthanide and Pt differed by up to a quarter, and small ones and their asymmetries by more.", "Any hyperfine field from the 4f moments of Tb is left out.", "The remaining notes are on the crystal's structure and ground state.", "Tb is calculated as trivalent, with its 4f electrons held in the core, so their moment and levels are left out. Its PAW file is pslibrary's, regenerated with an added f projector that was set by agreement with VASP."], "caution": "Some of these results are doubtful; see the notes after them.", "values": {"sites": {"Tb1": {"Vzz_1e21_V_per_m2": 0.0}, "Tb2": {"Vzz_1e21_V_per_m2": null}, "Mg1": {"Vzz_1e21_V_per_m2": -0.89, "asymmetry": 0.8, "Vzz_axis": "along ⟨111⟩", "isotope": "25Mg", "quadrupole_coupling_size_MHz": 4.27, "highest_NQR_line_MHz": 1.17}, "Mg2": {"Vzz_1e21_V_per_m2": -0.54, "asymmetry": 0.5, "Vzz_axis": "at 31° to its shortest bond (to Mg)", "isotope": "25Mg", "quadrupole_coupling_size_MHz": 2.61, "highest_NQR_line_MHz": 0.75}}}, "structure": {"cell": {"a": 11.25}, "sites": [["Tb", "2a", 0, 0, 0], ["Tb", "8c", 0.1873, 0.1873, 0.1873], ["Mg", "24g", 0.09, 0.09, 0.7187], ["Mg", "24g", 0.1434, 0.1434, 0.468]], "relaxed_in": "r²SCAN", "starting_structure": "a calculated one from the Materials Project"}, "ground_state": {"method": "r²SCAN", "program": "our DFT code", "energy_above_hull_meV_per_atom": 13, "magnetic_order_without_4f_moments": "none"}, "notes_on_the_results": {"notes": ["In 10²¹ V/m², Vzz comes out as +0.81 (asymmetry 0.00) at Tb2. That isn't given as a value, since the 4f electrons are frozen as a round shell, which leaves out their own gradient.", "Where the asymmetry is near 1, Vzz's sign and axis say little."]}, "run_times": {"this_property": ["Our DFT code, r²SCAN single point with electric field gradients, 2 runs (29 atoms): 15 s (5×5×5 k-mesh) and 19 s (6×6×6 k-mesh) on 16 vCPUs (AMD EPYC)."]}}